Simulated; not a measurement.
{"series": "Guests making the same hops into vacancies of amorphous MoN, in which only the guest changes", "guest": "Ti", "host": "amorphous MoN", "what": "One Ti atom on a site of Mo, hopping into a vacancy of that site's element beside it. A real glass needn't diffuse by vacancies, which can close up, above all when it's warm.", "method": "Plane-wave PAW DFT in our DFT code, in neutral cells at the host's own lattice, with a Gaussian smearing of 0.1 eV and no vibrational terms. r²SCAN relaxed the atoms to about 0.025 eV/Å, and ran climbing-image elastic bands to 0.06, at the one k-point (¼, ¼, ¼) and without the program's default test that a top has only one unstable direction. Its energies are single points with a search for lower electronic states, on a shifted 2×2×2 mesh, with a smooth cutoff centred on 510 eV, and are extrapolated to no smearing. PBEsol and RPBE have the same structures, scaled to the host's volume in that functional, with no relaxation or search of their own, so a very low barrier can come out negative. They start from r²SCAN's state, or for a foreign guest from V to Ni afresh, with a moment on it.", "search": "The learned potential PET-MAD-S 1.6 tried 24 random vacancies, each with up to three of its nearest like atoms. 24 stayed open at both ends of a hop with a barrier, and each took its easiest such hop. r²SCAN ran 12 of them for the host's own atom, and these are among those that it confirmed. So they aren't a fair sample of all its sites, and probably favour that atom over a guest. A guest starts from that atom's band. The potential also relaxed three bowed paths for it, and r²SCAN ran the lowest that went another way, if that was about as low. Other neighbours' hops, and the vacancy's way back round the guest, weren't tried.", "definitions": "The substitution energy is that of exchanging a host atom for the guest, with both elements as reservoirs. It and the binding count from any lower state to which the host relaxed once its atom was put back (host_settled_by_eV). A vacancy's formation energy is against its own element too. The binding is positive where the guest makes the vacancy cheaper to form. The barrier is the path's top over its start. The activation over the host's own atom is the guest's barrier, less that atom's on the same hop and less the binding. An element's reference is its crystal, relaxed in each functional: hexagonal close-packed Ti; body-centred cubic Mo. A rate is (kT/h) exp(−barrier/kT), with that prefactor assumed, for a guest that is already at the start. It ignores the hop back, and so is no rate of diffusion. Neighbours lie within 0.45 Å of the sum of the two covalent radii. Charges and volumes are Bader's, and are null where the program warned of unstable basins at or beside the guest, and for Be, whose charges proved erratic. Moments are Hirshfeld's, and in a host that is otherwise no magnet a small one on the cell alone may be an artefact. atoms_near lists those within 3.6 Å of the guest, by their x, y and z from it in Å. band is at the one k-point, and gives each image's distance of the guest from its start in Å, and its energy in eV. Of the other bands, an unfinished one was usually stopped as too high, so its top is no saddle, and one to no well ends under 0.05 eV below its top. band's_warnings are the program's own codes. estimated_change_at_a_relaxed_volume_eV comes from the pressures and the bulk modulus, and isn't included in any value.", "lab_check": "This sort of host hasn't been checked. In metallic glasses, changes between guests in the main method's mean activation over the host's own atom missed those in measured activation energies of diffusion by 105% of their size.", "known_errors": "Sites differ, and one guest's barriers in one host scatter by a median 60% of their mean. A missed path leaves a barrier too high. Twice as many bowed paths from another seed moved 48 barriers by a mean of 0.000 eV (0.0% of their mean size). Going from the one k-point to the mesh moved 1309 barriers of voids and vacancies by a mean of 0.05 eV (5% of their mean size), and a 3×3×3 mesh then moved 16 voids' barriers by a mean of 0.02 eV (1% of their mean size). VASP's r²SCAN, on the same structures, differed from 23 barriers by a mean of 0.005 eV (0.5% of their mean size). The test of a top's order left 13 voids' barriers unchanged, 12 of them in metallic glasses. Three more, in trial cells of nitrides, gave no comparison, as the repeat found a lower start. No larger cell was tried.", "the_host": {"cells": "3 periodic cells with no surface, chosen from four or five for a low energy and no strong Bragg peak, though so small a cell can be partly ordered or demixed. Learned potentials quenched them from the melt (NEP89, under 1 GPa, at about 400 K/ps; PET-MAD-S 1.6 at about 200 K/ps), with springs to keep hot anions from pairing. The learned PET-MAD-S 1.6 annealed each briefly and kept whichever of 430 or more local disturbances, swaps of unlike atoms among them, lowered it, and r²SCAN relaxed it to about zero stress. Such a glass can still settle further, and a deposited film can be more porous, less pure or crystalline.", "atoms_in_a_cell": {"Mo": 56, "N": 56}, "in_r²SCAN_without_spin": {"density_g_cm3": 7.95, "one_cell's_rough_bulk_modulus_GPa": 240, "states_at_the_Fermi_level_per_eV_and_atom": 0.39, "mean_Bader_charges_e": {"Mo": 1.4, "N": -1.4}}}, "over_the_hops": {"on_Mo_sites": {"substitution_energy_eV": {"count": 4, "mean": {"r²SCAN": -2.26, "PBEsol": -2.09, "RPBE": -2.03}, "r²SCAN's_range": [-2.43, -2.18], "r²SCAN's_standard_error": 0.06, "methods'_agreement_beyond_0.05_eV": {"on_each_member's_sign": {"agree": 4, "disagree": 0}, "on_each_pair's_order": {"agree": 3, "disagree": 0, "too_close_to_tell": 3}}}, "binding_to_the_vacancy_eV": {"count": 2, "mean": {"r²SCAN": 0.2, "PBEsol": 0.11, "RPBE": 0.12}, "r²SCAN's_range": [0.11, 0.3], "r²SCAN's_standard_error": 0.1, "methods'_agreement_beyond_0.05_eV": {"on_each_member's_sign": {"agree": 1, "disagree": 0, "too_close_to_tell": 1}, "on_each_pair's_order": {"agree": 1, "disagree": 0}}}, "barrier_eV": {"count": 4, "mean": {"r²SCAN": 1.02, "PBEsol": 1.02, "RPBE": 0.99}, "r²SCAN's_range": [0.68], "r²SCAN's_standard_error": 0.17, "methods'_agreement_beyond_0.05_eV": {"on_each_member's_sign": {"agree": 4, "disagree": 0}, "on_each_pair's_order": {"agree": 5, "disagree": 0, "too_close_to_tell": 1}}}, "activation_over_the_host's_own_atom_eV": {"count": 2, "mean": {"r²SCAN": -0.61, "PBEsol": -0.52, "RPBE": -0.53}, "r²SCAN's_range": [-0.64, -0.58], "r²SCAN's_standard_error": 0.03, "methods'_agreement_beyond_0.05_eV": {"on_each_member's_sign": {"agree": 2, "disagree": 0}, "on_each_pair's_order": {"agree": 0, "disagree": 0, "too_close_to_tell": 1}}}}}, "hops": [{"hop": 1, "cell": 1, "between_sites_of": "Mo", "no_binding": "Beside the vacancy the guest led to an arrangement that is lower for the host's own atom too, and that gain would count as binding.", "barrier_eV": {"r²SCAN": 1.13, "PBEsol": 1.12, "RPBE": 1.25}, "end_over_start_eV": {"r²SCAN": -0.39, "PBEsol": -0.24, "RPBE": -0.23}, "substitution_energy_eV": {"r²SCAN": -2.18, "PBEsol": -2.01, "RPBE": -1.95}, "barrier_of_the_host's_own_atom_eV": {"r²SCAN": 0.97, "PBEsol": 1.08, "RPBE": 1.12}, "vacancy's_formation_energy_with_no_guest_eV": {"PBEsol": 2.92, "RPBE": 2.32}, "log10_of_the_hop's_rate_per_s": {"100 °C": {"r²SCAN": -2.4, "PBEsol": -2.3, "RPBE": -4.0, "spread": 1.7}, "400 °C": {"r²SCAN": 4.7, "PBEsol": 4.7, "RPBE": 3.8, "spread": 0.9}}, "in_r²SCAN": {"with_no_vacancy": {"distance_from_the_site_Å": 0.1, "neighbours": {"Mo": {"count": 10, "shortest_Å": 2.78, "mean_Å": 2.97}, "N": {"count": 4, "shortest_Å": 1.96, "mean_Å": 2.05}}, "charge_e": 1.67, "volume_Å³": 8.4, "moment_μB": 0.0}, "at_the_start": {"neighbours": {"Mo": {"count": 10, "shortest_Å": 2.81, "mean_Å": 3.01}, "N": {"count": 4, "shortest_Å": 1.95, "mean_Å": 2.04}}, "charge_e": 1.68, "volume_Å³": 8.9, "moment_μB": 0.0}, "at_the_top": {"neighbours": {"Mo": {"count": 8, "mean_Å": 3.02}, "N": {"count": 6, "shortest_Å": 2.05, "mean_Å": 2.32}}, "charge_e": 1.68, "volume_Å³": 9.1, "moment_μB": 0.0}, "moving_most_across_the_top": "the guest", "at_the_end": {"neighbours": {"Mo": {"count": 10, "shortest_Å": 2.72, "mean_Å": 3.03}, "N": {"count": 4, "shortest_Å": 1.99, "mean_Å": 2.09}}, "charge_e": 1.66, "volume_Å³": 9.0, "moment_μB": 0.0}, "jump_Å": 2.86, "neighbours_left_behind": 10, "other_atoms_that_moved_over_1_Å": ["Mo 1.1"], "band": [[0.0, 0.0], [0.0, 0.49], [0.1, 0.54], [0.1, 0.48], [0.1], [0.9, 1.15], [1.5, 0.88], [1.9, 0.8], [2.5, -0.1], [2.7, -0.53], [2.9, -0.47]], "band's_warnings": ["neb_end_point"], "moved_with_spin": false, "rise_in_the_cell's_pressure_from_start_to_top_GPa": -1.35, "estimated_change_at_a_relaxed_volume_eV": {"barrier": -0.06}}}, {"hop": 2, "cell": 1, "between_sites_of": "Mo", "barrier_eV": {"r²SCAN": 0.84, "PBEsol": 0.75, "RPBE": 0.78}, "end_over_start_eV": {"r²SCAN": -0.28, "PBEsol": -0.32, "RPBE": -0.29}, "substitution_energy_eV": {"r²SCAN": -2.43, "PBEsol": -2.2, "RPBE": -2.15}, "binding_to_the_vacancy_eV": {"r²SCAN": 0.3, "PBEsol": 0.17, "RPBE": 0.23}, "activation_over_the_host's_own_atom_eV": {"r²SCAN": -0.64, "PBEsol": -0.53, "RPBE": -0.62}, "barrier_of_the_host's_own_atom_eV": {"r²SCAN": 1.17, "PBEsol": 1.1, "RPBE": 1.17}, "vacancy's_formation_energy_with_no_guest_eV": {"r²SCAN": 1.93, "PBEsol": 2.22, "RPBE": 1.52}, "log10_of_the_hop's_rate_per_s": {"100 °C": {"r²SCAN": 1.6, "PBEsol": 2.8, "RPBE": 2.4, "spread": 1.2}, "400 °C": {"r²SCAN": 6.9, "PBEsol": 7.6, "RPBE": 7.3, "spread": 0.7}}, "in_r²SCAN": {"with_no_vacancy": {"distance_from_the_site_Å": 0.1, "neighbours": {"Mo": {"count": 8, "shortest_Å": 2.77, "mean_Å": 3.05}, "N": {"count": 6, "shortest_Å": 1.96, "mean_Å": 2.11}}, "charge_e": 1.89, "volume_Å³": 7.6, "moment_μB": 0.0}, "at_the_start": {"neighbours": {"Mo": {"count": 8, "shortest_Å": 2.86, "mean_Å": 3.14}, "N": {"count": 6, "shortest_Å": 1.91, "mean_Å": 2.14}}, "charge_e": 1.96, "volume_Å³": 8.1, "moment_μB": 0.0}, "at_the_top": {"neighbours": {"Mo": {"count": 6, "shortest_Å": 2.95, "mean_Å": 3.05}, "N": {"count": 6, "shortest_Å": 1.91, "mean_Å": 2.24}}, "charge_e": 1.93, "volume_Å³": 8.8, "moment_μB": 0.0, "atoms_near": "N -1.79 0.63 0.23; N 1.72 0.86 -0.45; N 0.96 -1.76 0.65; N 0.10 1.35 1.91; N -1.42 -1.84 -1.04; N -0.63 0.77 -2.38; N 1.61 -1.37 -2.04; Mo -1.43 2.41 0.92; Mo -2.66 -1.23 0.43; Mo 2.66 -1.28 -0.34; Mo 0.77 2.16 -1.90; Mo 1.12 2.69 0.65; Mo 0.09 -2.66 -2.18"}, "moving_most_across_the_top": "the guest", "at_the_end": {"neighbours": {"Mo": {"count": 7, "shortest_Å": 2.92, "mean_Å": 3.12}, "N": {"count": 5, "shortest_Å": 2.01, "mean_Å": 2.06}}, "charge_e": 1.94, "volume_Å³": 8.4, "moment_μB": 0.0}, "jump_Å": 2.34, "neighbours_left_behind": 9, "other_atoms_that_moved_over_1_Å": [], "band": [[0.0, 0.0], [0.1, 0.23], [0.6, 0.9], [1.1, 0.41], [1.6, 0.05], [1.8, 0.03], [1.9, -0.01], [1.9, -0.04], [2.2, 0.04], [2.3, -0.15], [2.3, -0.25]], "moved_with_spin": false, "rise_in_the_cell's_pressure_from_start_to_top_GPa": -0.4, "estimated_change_at_a_relaxed_volume_eV": {"barrier": -0.01}}}, {"hop": 3, "cell": 2, "between_sites_of": "Mo", "no_binding": "Beside the vacancy the guest led to an arrangement that is lower for the host's own atom too, and that gain would count as binding.", "doubts": ["Some of these results are doubtful; see the notes after them."], "barrier_eV": {"PBEsol": 1.47, "RPBE": 1.31}, "end_over_start_eV": {"r²SCAN": -0.39, "PBEsol": -0.26, "RPBE": -0.34}, "substitution_energy_eV": {"r²SCAN": -2.19, "PBEsol": -2.04, "RPBE": -1.98}, "barrier_of_the_host's_own_atom_eV": {"r²SCAN": 1.79, "PBEsol": 1.87, "RPBE": 1.65}, "vacancy's_formation_energy_with_no_guest_eV": {"r²SCAN": 1.06, "PBEsol": 1.34, "RPBE": 0.83}, "log10_of_the_hop's_rate_per_s": {"100 °C": {"r²SCAN": -6.6, "PBEsol": -7.0, "RPBE": -4.8, "spread": 2.2}, "400 °C": {"r²SCAN": 2.4, "PBEsol": 2.1, "RPBE": 3.3, "spread": 1.2}}, "in_r²SCAN": {"with_no_vacancy": {"distance_from_the_site_Å": 0.1, "neighbours": {"Mo": {"count": 10, "shortest_Å": 2.72, "mean_Å": 3.07}, "N": {"count": 4, "shortest_Å": 1.98, "mean_Å": 2.09}}, "charge_e": 1.63, "volume_Å³": 9.3, "moment_μB": 0.0, "cell's_moment_μB": 0.1}, "at_the_start": {"neighbours": {"Mo": {"count": 8, "shortest_Å": 2.88, "mean_Å": 3.07}, "N": {"count": 4, "shortest_Å": 1.98, "mean_Å": 2.06}}, "charge_e": 1.69, "volume_Å³": 9.8, "moment_μB": 0.0, "cell's_moment_μB": 0.4}, "at_the_top": {"neighbours": {"Mo": {"count": 8, "shortest_Å": 2.79, "mean_Å": 3.13}, "N": {"count": 4, "shortest_Å": 2.0, "mean_Å": 2.24}}, "charge_e": 1.65, "volume_Å³": 10.9, "moment_μB": 0.0, "cell's_moment_μB": 0.2}, "moving_most_across_the_top": "the guest", "at_the_end": {"neighbours": {"Mo": {"count": 9, "shortest_Å": 2.66, "mean_Å": 3.06}, "N": {"count": 5, "shortest_Å": 1.94, "mean_Å": 2.15}}, "charge_e": 1.67, "volume_Å³": 9.7, "moment_μB": 0.0, "cell's_moment_μB": 0.1}, "jump_Å": 2.65, "neighbours_left_behind": 8, "other_atoms_that_moved_over_1_Å": [], "band": [[0.0, 0.0], [0.2, 0.36], [0.4, 0.41], [0.4, 0.43], [0.7, 0.59], [0.9, 0.76], [1.0, 0.86], [1.2, 1.22], [1.6, 1.47], [2.3, 0.37], [2.6, -0.4]], "moved_with_spin": false, "rise_in_the_cell's_pressure_from_start_to_top_GPa": 0.5, "estimated_change_at_a_relaxed_volume_eV": {"barrier": 0.0}}, "notes_on_the_results": {"doubts": ["At the start, a host atom lies over 1 Å from its place in the hop of the host's own atom.", "At the end, a host atom lies over 1 Å from its place in the hop of the host's own atom."]}}, {"hop": 4, "cell": 3, "between_sites_of": "Mo", "barrier_eV": {"r²SCAN": 0.68, "PBEsol": 0.74, "RPBE": 0.64}, "substitution_energy_eV": {"r²SCAN": -2.22, "PBEsol": -2.11, "RPBE": -2.05}, "binding_to_the_vacancy_eV": {"r²SCAN": 0.11, "PBEsol": 0.04, "RPBE": 0.01}, "activation_over_the_host's_own_atom_eV": {"r²SCAN": -0.58, "PBEsol": -0.5, "RPBE": -0.45}, "barrier_of_the_host's_own_atom_eV": {"r²SCAN": 1.16, "PBEsol": 1.19, "RPBE": 1.07}, "vacancy's_formation_energy_with_no_guest_eV": {"PBEsol": 1.6, "RPBE": 0.71}, "log10_of_the_hop's_rate_per_s": {"100 °C": {"r²SCAN": 3.6, "PBEsol": 2.9, "RPBE": 4.3, "spread": 1.4}, "400 °C": {"r²SCAN": 8.0, "PBEsol": 7.6, "RPBE": 8.4, "spread": 0.8}}, "in_r²SCAN": {"with_no_vacancy": {"distance_from_the_site_Å": 0.1, "neighbours": {"Mo": {"count": 8, "shortest_Å": 2.73, "mean_Å": 2.92}, "N": {"count": 5, "shortest_Å": 1.97, "mean_Å": 2.12}}, "charge_e": 1.68, "volume_Å³": 8.6, "moment_μB": 0.0}, "at_the_start": {"neighbours": {"Mo": {"count": 7, "shortest_Å": 2.75, "mean_Å": 2.96}, "N": {"count": 5, "shortest_Å": 1.91, "mean_Å": 2.13}}, "charge_e": 1.8, "volume_Å³": 8.7, "moment_μB": 0.0, "atoms_near": "N 1.14 -0.99 1.17; N -1.55 -0.23 1.15; N -0.75 -1.22 -1.41; N 1.61 1.47 0.13; N -1.78 1.74 -0.84; Mo 0.06 0.04 2.75; Mo 0.36 2.36 -1.41; Mo -1.38 0.51 -2.50; Mo -2.32 -1.83 -0.44; Mo -2.32 1.60 1.11; N 0.52 0.51 -3.01; Mo 2.57 0.28 1.72; Mo 0.68 2.71 1.54; N -1.60 -2.71 1.10"}, "at_the_top": {"neighbours": {"Mo": {"count": 7, "shortest_Å": 2.81, "mean_Å": 3.11}, "N": {"count": 5, "shortest_Å": 1.91, "mean_Å": 2.18}}, "charge_e": 1.88, "volume_Å³": 9.1, "moment_μB": 0.0}, "moving_most_across_the_top": "the guest", "neighbours_left_behind": 9, "other_atoms_that_moved_over_1_Å": ["Mo 1.2"], "band": [[0.0, 0.0], [0.2, 0.16], [0.7], [1.4, 0.09], [2.0, -0.2], [2.2, -0.8], [2.4, -0.84], [2.6, -0.84], [2.5, -0.76], [2.6, -0.93], [2.6, -0.76]], "band's_warnings": ["neb_end_point"], "moved_with_spin": false, "rise_in_the_cell's_pressure_from_start_to_top_GPa": 0.51, "estimated_change_at_a_relaxed_volume_eV": {"barrier": 0.01}}}], "run_times": ["r²SCAN relaxations and elastic bands in our DFT code, for a hop into a vacancy, 4 runs (111 atoms): 52 to 77 s each on one H100.", "searches for lower electronic states, and single points in r²SCAN, PBEsol and RPBE, in our DFT code, 6 runs (111 to 112 atoms): 28 to 104 s each on one H200.", "a search for paths on the learned potential PET-MAD-S 1.6, 4 runs (111 atoms): 517 to 694 s each on 4 vCPUs (AMD EPYC).", "r²SCAN relaxations and elastic bands in our DFT code, for a hop into a vacancy, 4 runs (111 atoms): 807 to 1,338 s each on 16 vCPUs (AMD EPYC 9755, Intel Xeon).", "searches for lower electronic states, and single points in r²SCAN, PBEsol and RPBE, in our DFT code, 8 runs (111 to 112 atoms): 1,075 to 8,115 s each on 16 vCPUs (AMD EPYC, AMD EPYC 9755, Intel Xeon).", "r²SCAN relaxations in our DFT code, of a guest on the host's site, 4 runs (112 atoms): 122 to 188 s each on 8 vCPUs (AMD EPYC, Intel Xeon).", "r²SCAN relaxation of an element's crystal in our DFT code, 2 runs (1 to 2 atoms): 9 to 12 s each on 8 vCPUs (AMD EPYC).", "PBEsol relaxation of an element's crystal in our DFT code, 2 runs (1 to 2 atoms): 7 to 8 s each on 8 vCPUs (AMD EPYC).", "RPBE relaxation of an element's crystal in our DFT code, 2 runs (1 to 2 atoms): 6 to 8 s each on 8 vCPUs (AMD EPYC).", "searches for lower electronic states, and single points in r²SCAN, PBEsol and RPBE, in our DFT code (112 atoms): 51 s on one H100."]}